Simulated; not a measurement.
{"formula": "EuAlF5", "space_group": "Immm", "property": "effective masses", "method": {"name": "r²SCAN without spin–orbit coupling or phonons, as the bare bands' conductivity masses, averaged over each edge's carriers at 300 K", "program": "The DFT code and BoltzTraP2 26.3.1", "known_error": "We have no test on magnets or on bands as narrow as its holes', whose masses depend strongly on the functional, and whose real carriers often hop as small polarons."}, "notes": ["A carrier's mass is the harmonic mean over directions.", "The distance to the next band is the least at one k-point, among the states within 0.1 eV of the edge.", "A density-of-states mass is that of one band with both spins which would hold as many carriers.", "Spin–orbit coupling on its heavy atoms can change the masses markedly.", "The moments are held in their order, which a real crystal may have lost at 300 K. Another order, even of nearly the same energy, can halve or double a heavy mass.", "Values are capped at 50 mₑ. A heavier mass is only rough, and the interpolation's noise can make it far too light.", "r²SCAN puts europium's filled 4f states too high, so the holes here may be theirs where a real crystal's aren't.", "The remaining notes are on the crystal's structure and ground state.", "r²SCAN can make the volume of a compound of divalent Eu 5% too small.", "Going by its formulas, the lowest mixture of competing phases holds more trivalent Eu than the crystal does. r²SCAN binds that ion too weakly, and so puts the crystal too low against that mixture, by up to about 30 meV per atom.", "r²SCAN puts europium's filled 4f states too high, so the real gap may be much wider than r²SCAN's.", "r²SCAN can choose the wrong magnetic order, or give one to a crystal that really has none."], "caution": "Some of these results are doubtful; see the notes after them.", "values": {"electron_mass_mₑ": 0.56, "electron_masses_by_direction_mₑ": {"along b": 0.53, "along a": 0.56, "along c": 0.6}, "electron_density_of_states_mass_mₑ": 0.35, "effective_density_of_conduction_states_at_300_K_per_cm3": 5.2e+18, "conduction_bottom_at": "Γ", "distance_to_the_next_conduction_band_of_its_spin_eV": 1.11, "distance_to_the_conduction_bottom_of_the_other_spin_eV": 0.31, "hole_mass_mₑ": "over 50", "hole_masses_by_direction_mₑ": {"along a": "over 50", "along c": "over 50", "along b": "over 50"}, "hole_density_of_states_mass_mₑ": "over 50", "valence_top_at": "Γ", "distance_to_the_next_valence_band_of_its_spin_eV": 0.0, "distance_to_the_valence_top_of_the_other_spin_eV": "over 3"}, "structure": {"cell": {"a": 3.781, "b": 6.716, "c": 8.27}, "sites": [["Eu", "2a", 0, 0, 0], ["Al", "2c", 0.5, 0.5, 0], ["F", "2d", 0.5, 0, 0.5], ["F", "4h", 0, 0.2702, 0.5], ["F", "4i", 0, 0, 0.2872]], "relaxed_in": "r²SCAN", "starting_structure": "a calculated one, made by putting other elements into a structure from the Materials Project or the Crystallography Open Database and relaxing it with the learned potential PET-OMat"}, "ground_state": {"method": "r²SCAN", "program": "dft", "energy_above_hull_meV_per_atom": 57, "magnetic_order": "ferromagnetic", "kind_of_order_is_decided_in_this_method": false}, "notes_on_the_results": {"notes": ["Holes, whose edge lies at Γ: 80 mₑ along a, 670 along c and 980 along b, with a harmonic mean of 200. Their density-of-states mass, that of one band with both spins which would hold as many carriers as all their valleys do, is 56 mₑ. At the edge's own wavevector, the next band of its spin lies 0.01 eV lower. Among the states within 0.1 eV of the edge, that vertical distance falls to zero. The other spin's edge lies about 6.57 eV lower.", "The gap of these bands, 0.81 eV, is well under HSE06's, 3.20, so their edges may be other states than the real ones, or have other shapes.", "A check of the slopes at some points suggests that the interpolation makes the holes about 10% too heavy.", "The remaining notes are on the crystal's structure and ground state.", "The crystal lies 57 meV per atom above another structure of this formula, one built by analogy with a form of BaAlF₅, in space group P2_12_12_1.", "The magnetic order is undecided, since the lowest states are too close to rank with confidence.", "The gap depends on the order: in r²SCAN and on the same k-points, another state, with opposed spins and no net moment, has a gap that is 0.14 eV wider."]}, "run_times": {"this_property": ["r²SCAN single point with band energies, 3 runs (7 atoms, 360 k-points, spin-polarised): from 10 s (bands at 102 k-points) to 23 s (bands at 320 k-points) on 16 vCPUs (Intel Xeon), summing to 43 s.", "r²SCAN single point with band energies, 3 runs (7 atoms, 360 k-points, spin-polarised): from 15 s (bands at 1 k-point) to 26 s (bands at 73 k-points) on 4 vCPUs (Intel Xeon), summing to 65 s.", "BoltzTraP2, band interpolation and Boltzmann transport (7 atoms, 9 bands, 212 irreducible k-points): 11 s on 4 vCPUs (AMD EPYC).", "Together these used 17 vCPU-minutes."]}}